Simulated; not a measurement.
{"formula": "CuCoF5", "space_group": "Immm", "property": "relaxed structure and formation energy", "method": {"name": "r²SCAN+U (U = 2.3 eV on Co)", "program": "dft", "known_error": "On oxides and halides with a U in our tests, it missed measured formation enthalpies by 0.03 eV per atom and volumes by 1% on average. Its competing phases and elements may have used any of our builds. Put on one zero, their energies agreed within 0.13 meV per atom in nine of ten, but about one magnetic run in fifty ended in another state."}, "notes": ["A learned potential took the relaxation's first steps, and DFT finished it. No distortion of lower symmetry was looked for, except any that an order of spins or orbitals brings, so the crystal may be unstable against one.", "The hull is built from a list of measured and predicted phases of these elements, in the same method. Most of those were relaxed by a learned potential and then loosely by DFT, which in a few left the potential's cell as it was.", "The energies of the metals with a U, and of O₂, F₂ and Cl₂, each have a shift that is fitted to measured formation enthalpies.", "In our tests on fluorides of Cr and Co, the method favoured the metal's higher valence by about 0.2 eV per metal atom, which bears on the energy above the hull.", "A label such as F1 counts that element's sites, in the structure's order.", "The formation energy is relative to fcc Cu, Co's fitted energy and F₂'s fitted energy.", "Its gap is called direct or indirect in the zone of the magnetic cell, which is twice as large as the crystal's primitive cell and folds its bands.", "r²SCAN+U can choose the wrong magnetic order, or give one to a crystal that really has none."], "caution": "Some of these results are doubtful; see the notes after them.", "structure": {"cell": {"a": 3.578, "b": 6.28, "c": 7.995}, "sites": [["Cu", "2a", 0, 0, 0], ["Co", "2c", 0.5, 0.5, 0], ["F", "2b", 0, 0.5, 0.5], ["F", "4g", 0, 0.3098, 0], ["F", "4i", 0, 0, 0.279]], "relaxed_in": "r²SCAN+U (U = 2.3 eV on Co)", "before_relaxation": {"source": "a calculated one from the Alexandria database", "space_group": "Immm", "cell": {"a": 3.62, "b": 6.369, "c": 8.149}, "sites": [["Cu", "2a", 0, 0, 0], ["Co", "2c", 0.5, 0.5, 0], ["F", "2b", 0, 0.5, 0.5], ["F", "4g", 0, 0.3082, 0], ["F", "4i", 0, 0, 0.2829]]}}, "values": {"formation_energy_eV_per_atom": -1.922, "energy_above_hull_meV_per_atom": 88, "band_gap_eV": 0.68, "gap_is_direct": true, "least_direct_gap_eV": 0.68, "density_g_per_cm3": 4.02, "volume_Å3_per_atom": 12.83, "magnetic_order": "antiferromagnetic", "kind_of_order_is_decided_in_this_method": true, "net_moment_μB_per_formula_unit": 0.0, "dimensions_of_bonding": 3, "is_polar": false, "nearest_neighbours_Å": {"Co–F": 1.77, "Cu–F": 1.79}, "neighbours": {"Cu": "6 F (2 at 1.79, 2 at 1.95 and 2 at 2.23 Å) [CuF₆ octahedron, uneven bonds]", "Co": "6 F (2 at 1.77 and 4 at 2.15 Å, the nearest two 180° apart)", "F1": "2 Cu at 1.79 Å (180° apart)", "F2": "1 Cu at 1.95 Å and 2 Co at 2.15 Å", "F3": "1 Co at 1.77 Å and 1 Cu at 2.23 Å (Co–F–Cu 180°)"}, "shortest_distances_of_other_pairs_Å": {"Cu–Cu": 3.58, "Co–Co": 3.58, "Cu–Co": 3.61}, "lowest_mixture_of_other_formulas": [{"formula": "CoF3", "space_group": "C2/c", "share_of_atoms": 0.571, "formation_energy_eV_per_atom": -2.131}, {"formula": "CuF2", "space_group": "P2_1/c", "share_of_atoms": 0.429, "formation_energy_eV_per_atom": -1.847, "structure_is_from": "the Materials Project"}], "energy_above_that_mixture_meV_per_atom": 88}, "notes_on_the_results": {"notes": ["Through its 6 F, Cu shares corners with 2 Cu (Cu–F–Cu 180°) and 6 Co. Through its 6 F, Co shares edges with 2 Co, and corners with 6 Cu.", "Another structure of this formula, one built by analogy with a form of AgCoF₅, in space group C2/c, lies 71 meV per atom below the crystal. That structure has a formation energy of −1.993 eV per atom and 12.5 Å³ per atom, and is listed with 14 atoms in its primitive cell. On its own mesh of k-points, that structure's gap is 1.6 eV in r²SCAN+U (a full calculation may find another magnetic order, and a gap that differs by about 1 eV).", "Occupations of the d shells' natural orbitals, out of 1 for each spin, with U = 2.3 eV on Co: Co, majority 1.00 × 3, 0.99, 0.98 and minority 1.00, 0.37, 0.17, 0.16, 0.11.", "The electrons with a U may settle in several states, and this is the lowest that a search found in this cell.", "The crystal has moments on Cu, which has no U, and in our tests on such compounds the gap in r²SCAN+U was typically a third of HSE06's."]}, "run_times": {"relaxation_and_ground_state": ["The learned potential PET-OMat, first guess at the structure, which DFT may not use (7 atoms): 9 s on 4 vCPUs (AMD EPYC).", "r²SCAN+U single point, 20 runs: from 4 s (7 atoms, 135 k-points, light settings) to 28 s (7 atoms, 576 k-points, spin-polarised) on 4 vCPUs (AMD EPYC), summing to 3.8 min.", "r²SCAN+U single point, 5 runs (spin-polarised): from 12 s (14 atoms, 200 k-points) to 17 s (28 atoms, 48 k-points, light settings) on 16 vCPUs (AMD EPYC), summing to 76 s.", "r²SCAN+U search for the lowest filling of the orbitals, 2 runs (spin-polarised, light settings): 9 s (14 atoms, 18 k-points) and 19 s (7 atoms, 32 k-points) on 4 vCPUs (AMD EPYC).", "r²SCAN+U relaxation (7 atoms, 192 k-points, spin-polarised, 6 steps): 20 s on 4 vCPUs (AMD EPYC).", "r²SCAN+U relaxation (14 atoms, 96 k-points, spin-polarised, 5 steps): 12 s on 16 vCPUs (AMD EPYC).", "r²SCAN+U single point with band energies, 2 runs (14 atoms, 200 k-points, spin-polarised): 14 s (bands at 46 k-points) and 29 s (bands at 222 k-points) on 16 vCPUs (AMD EPYC).", "Together these used 54 vCPU-minutes."]}}